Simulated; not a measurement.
{"step": "AlH2(N(CH3)2)* → AlH2* + N(CH3)2*", "face": "W(110)", "about": "Part of a network of reactions for the thermal atomic layer deposition of W on itself. The slab was cut from the crystal at rev-vdW-DF2's lattice (a = 3.172 Å), and is 6.7 Å thick, with its lowest 50% of atoms held. In rev-vdW-DF2's tests of this slab with Cl, CO and an adatom, a finer k-mesh than the energies' moved an energy of adsorption by up to 0.04 eV (2.1%), a wider cell (where the site was the same) by 0.010 eV (0.5%), and more held layers by 0.02 eV (0.8%), where the percentages are of those energies' mean size.", "method": "Plane-wave PAW DFT in our DFT code. rev-vdW-DF2 made the structures and vibrations, from starts that learned potentials proposed, and r²SCAN+rVV10, optB88-vdW and RPBE are single points on those structures. optB88-vdW is close kin to rev-vdW-DF2, so their agreement shows little, and RPBE has no dispersion, so it binds large fragments too weakly. A star marks what is adsorbed. Each fragment is alone in its cell on a clean face, where a film that grows is crowded and rough. Energies are electronic, with no zero-point energy unless they say so. The slab is W64, with its lowest 32 atoms held, in a cell of 1.14 nm² by 25 Å, with a dipole correction. Its k-mesh is 3×3 for structures and 3×3 for energies, which are extrapolated from a Gaussian smearing of 0.2 eV. Each energy had a search for lower electronic states. rev-vdW-DF2's also tested for a magnet, and the other methods have spin only where it found one. Wavenumbers are with the slab held still, so by the reduced mass the stretch of a bond to one of its atoms is too low, by up to about half where that atom is much the lighter. Reactants and products are each at their lowest found, and apart, from runs that aren't among those timed here. Free molecules and solids were relaxed in rev-vdW-DF2 too, in cells and meshes of their own, and each method has one cutoff for them and the slab. Atoms count as bonded within 1.22 times the sum of their covalent radii plus 0.1 Å, and hollows of different stacking aren't told apart.", "search": "The learned potential PET-MAD began 18 scans and 40 guesses with the bonds half made, and refined the lowest, which it also tried at 24 other places. Another learned potential climbed from 32 copies of the lowest tops. DFT tried 2 of the lowest paths, and a lower one may exist. Moves between sites and conformers are taken to be faster than the step. One calculator jumped between all these structures, which is the likely cause of any warning on its trajectory's energy.", "known_errors": ["Against 15 barriers of small molecules on Ru, Rh, Ir and NiAl, derived from measurements (three are those of functionals that match molecular beams, one of them RPBE), the mean absolute error was 0.41 eV (46% of the mean size) in rev-vdW-DF2, 0.50 (55%) in r²SCAN+rVV10, 0.35 (39%) in optB88-vdW and 0.16 (18%) in RPBE. On average rev-vdW-DF2 put the 7 from the gas 0.56 eV (77%) too low, the 5 splittings on the surface 0.29 eV (31%) too low and the 3 recombinations 0.28 eV (22%) too high. In rev-vdW-DF2, 29 differences between them of over 0.2 eV (0.87 on average) were 58% off, and 86% had the right sign. So rev-vdW-DF2 missed our pass mark (0.2 eV and 25%, with differences under 50% off and 85% right in sign). RPBE met it. Trends between faces are barely tested. No measured case had a halogen, a precursor or a large ligand, or was on Mo or a silicide.", "In all 26 whole reactions that were checked against tabulated enthalpies (of metal halides, carbonyls and RuO₄), all four methods put the way from the gaseous precursor to the film too far uphill, by a mean 1.6 to 1.9 eV a molecule (47% to 57% of the mean size). Their spread doesn't show this error, and how it's shared among the steps is unknown.", "A random 162 steps were searched again on PET-MAD alone, about three times as hard and from another seed. In rev-vdW-DF2 its top was over 0.1 eV lower (about 14% of a typical barrier) in 24, and that much higher in 11. Only 10 of the lower ones were converged saddles that lead to the products, and those were at most 0.5 eV lower.", "As a test of the program alone, VASP made r²SCAN+rVV10 single points on the same structures for 1099 steps of smaller fragments without spin. Its barriers differed from our DFT code's by a mean 0.004 eV (0.6% of their mean size), and by at most 0.03."], "outcome": "The top is a saddle that was converged on DFT's forces, with a negative curvature along its mode. DFT relaxations from its two sides gave the structures before and after it. Those could stop at 0.05 eV/Å, so either may be a shelf and no true minimum.", "top_above_the_reactants_eV": {"rev-vdW-DF2": 0.5, "r²SCAN+rVV10": 0.58, "optB88-vdW": 0.47, "RPBE": 0.44, "range": "0.14 eV, 28% of their mean size (0.11 eV without RPBE)"}, "top_above_the_free_molecule_eV": {"rev-vdW-DF2": -2.94, "r²SCAN+rVV10": -3.39, "optB88-vdW": -2.83, "RPBE": -1.82, "range": "1.57 eV, 57% of their mean size (0.56 eV without RPBE)", "signs": "agree"}, "reaction_energy_eV": {"rev-vdW-DF2": 0.01, "r²SCAN+rVV10": 0.04, "optB88-vdW": 0.0, "RPBE": -0.03, "range": "0.07 eV, of values near zero (0.04 eV without RPBE)", "signs": "too near zero to tell"}, "rates": {"about": "By transition-state theory, at kT/h over the highest in free energy of the top and the two sides, with no tunnelling, diffusion or count of equivalent paths. Where two fragments meet, a constant is per site, and is to be multiplied by both coverages. The adsorbate's atoms vibrate harmonically on a rigid slab, with imaginary modes and those under 50 cm⁻¹ raised to that, which understates the entropy of what is loosely bound.", "°C": [200, 300, 400], "forward": {"rev-vdW-DF2_zero_point_change_to_the_top_eV": -0.05, "rev-vdW-DF2_prefactor_over_the_top_at_300_°C_per_s": "2.2e+13", "log10_rate_constant_per_s": {"rev-vdW-DF2": [8.5, 9.4, 10.0], "r²SCAN+rVV10": [7.7, 8.7, 9.5], "optB88-vdW": [8.8, 9.6, 10.3], "RPBE": [9.2, 10.0, 10.5], "range": [1.5, 1.3, 1.0], "range_without_RPBE": [1.1, 0.9, 0.8]}}, "backward": {"rev-vdW-DF2_zero_point_change_to_the_top_eV": 0.01, "rev-vdW-DF2_prefactor_over_the_top_at_300_°C_per_s": "2.9e+12", "log10_rate_constant_per_s": {"rev-vdW-DF2": [7.1, 8.0, 8.7], "r²SCAN+rVV10": [6.6, 7.6, 8.3], "optB88-vdW": [7.3, 8.2, 8.8], "RPBE": [7.3, 8.2, 8.8], "range": [0.7, 0.6, 0.5], "range_without_RPBE": [0.7, 0.6, 0.5]}}, "from_the_gas": {"about": "Of an ideal gas that is trapped at every collision, and then either leaves or takes this step, on 15 sites a nm².", "collisions_per_site_and_s_at_10_Pa": [9400.0, 8600.0, 7900.0], "log10_chance_per_collision": {"rev-vdW-DF2": [0.0, 0.0, 0.0], "r²SCAN+rVV10": [0.0, 0.0, 0.0], "optB88-vdW": [0.0, 0.0, 0.0], "RPBE": [0.0, 0.0, 0.0], "range": [0.0, 0.0, 0.0], "range_without_RPBE": [0.0, 0.0, 0.0]}}}, "in_rev-vdW-DF2": {"apart": {"AlH2(N(CH3)2)*": "Al to 4 W; N to 1 W; H to 1 W (×2)", "AlH2*": "Al to 4 W; H to 1 W", "N(CH3)2*": "N to 2 W"}, "along_the_path": {"before": {"eV_against_the_top_on_the_structures_mesh": -0.39, "parting_Al1–N6_Å": 2.0, "bonded": "Al to 3 W; N to 1 W; H to 1 W"}, "top": {"eV_against_the_top_on_the_structures_mesh": 0.0, "parting_Al1–N6_Å": 2.81, "bonded": "Al to 4 W; N to 1 W; H to 1 W"}, "after": {"eV_against_the_top_on_the_structures_mesh": -0.52, "parting_Al1–N6_Å": 3.65, "bonded": "Al to 4 W; N to 2 W; H to 1 W"}}, "at_the_top": {"bonds_to_the_slab_Å": {"Al1–W(s)": [2.64, 2.66, 2.93, 3.1], "N6–W(s)": [2.07], "H12–W(s)": [1.82]}, "own_bonds_Å": {"C2–N6": 1.47, "N6–C7": 1.47, "Al1–H11": 1.59, "Al1–H12": 1.8}, "bader_charge_e": -0.13, "bader_charges_e": {"Al1": 1.61, "C2": 0.29, "N6": -1.1, "C7": 0.3}, "work_function_eV": {"clean": 5.02, "with_it": 4.49}, "d_band_centre_of_the_bonded_atoms_when_clean_eV": 0.0, "largest_move_of_a_slab_atom_Å": 0.19, "wavenumbers_cm-1": "132i 71 86 137 171 191 215 263 281 305 329 422 455 483 509 902 985 1043 1090 1093 1097 1176 1364 1381 1391 1405 1421 1435 1556 1856 2857 2873 2925 2937 2942 2947", "structure_Å": "Al1 0.00 0.00 2.11; C2 -2.48 2.46 2.96; H3 -1.95 3.27 2.42; H4 -1.94 2.27 3.90; H5 -3.50 2.80 3.20; N6 -2.53 1.23 2.14; C7 -3.17 0.19 2.95; H8 -3.17 -0.78 2.42; H9 -4.21 0.46 3.19; H10 -2.62 0.06 3.90; H11 0.04 0.15 3.69; H12 -0.98 -1.49 1.87; W(s) -0.92 -1.41 0.05; W(s) -1.85 1.21 0.18; W(s) 1.86 -1.34 0.02; W(s) 0.95 1.27 -0.01"}}, "notes": ["No barrier was sought between the gas and its adsorbed state."], "run_times": ["a search for a fragment's poses with the learned potential PET-MAD (76 atoms): 360 s on 16 vCPUs (AMD EPYC).", "a search for a step's saddles with the learned potential PET-MAD (76 atoms): 534 s on 16 vCPUs (Intel Xeon).", "rev-vdW-DF2 search for a saddle and its ends in our DFT code, with the learned potential PET-MAD choosing the steps (76 atoms): 2,995 s on 16 vCPUs (Intel Xeon).", "rev-vdW-DF2 relaxation of a slab in our DFT code (64 atoms): 78 s on 16 vCPUs (Intel Xeon).", "rev-vdW-DF2 single point on a slab in our DFT code, with a search for lower electronic states, 3 runs (64 to 76 atoms): 122 to 567 s each on 16 vCPUs (AMD EPYC, Intel Xeon).", "r²SCAN+rVV10 single point on a slab in our DFT code, with a search for lower electronic states, 2 runs (64 to 76 atoms): 151 to 173 s each on 16 vCPUs (AMD EPYC).", "optB88-vdW single point on a slab in our DFT code, with a search for lower electronic states, 2 runs (64 to 76 atoms): 45 to 113 s each on 16 vCPUs (AMD EPYC, Intel Xeon).", "RPBE single point on a slab in our DFT code, with a search for lower electronic states, 2 runs (64 to 76 atoms): 29 to 48 s each on 16 vCPUs (AMD EPYC).", "searches for saddles and their ends with a learned potential, and not DFT (76 atoms): 21 s on one shared H100.", "rev-vdW-DF2 force constants of an adsorbate by finite differences in our DFT code, 2 runs (76 atoms): 903 to 1,157 s each on 16 vCPUs (AMD EPYC)."]}